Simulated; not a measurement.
{"formula": "Ba2Co2As2N", "space_group": "P-1", "property": "plasma frequency and Fermi velocity", "method": {"name": "r²SCAN", "program": "The DFT code and BoltzTraP2 26.3.1", "known_error": "In our tests on 28 metals, its plasma frequencies missed the measured ones by 13% in the median and were mostly too high, most of all in the magnets Fe and FeSn, at 1.7 and 2.6 times the measured."}, "notes": ["BoltzTraP2 interpolated the bands from 1090 irreducible k-points. The sums over the Fermi surface are at 300 K, without spin–orbit coupling. The plasma frequency is Drude's, unscreened. All electrons are taken to have one mean free path λ, which isn't calculated. Correlations that make electrons heavier are left out.", "These are the figures of the magnetic order that is given, and can change much with that order.", "The remaining notes are on the crystal's structure and ground state.", "r²SCAN can give a metal moments that are too large, or that the real one lacks, and can choose the wrong order.", "r²SCAN puts the magnetic metals Cr, Fe and Co too low in energy beside many of their compounds, so this crystal's energy above the hull may be too high."], "structure": {"cell": {"a": 4.136, "b": 6.161, "c": 6.669, "alpha": 98.41, "beta": 107.58, "gamma": 107.48}, "sites": [["Ba", "2i", 0.248, 0.7967, 0.6925], ["Co", "2i", 0.0666, 0.2689, 0.9256], ["As", "2i", 0.4447, 0.6292, 0.2235], ["N", "1a", 0, 0, 0]], "relaxed_in": "r²SCAN", "starting_structure": "a calculated one from the Alexandria database"}, "values": {"plasma_frequency_eV": 1.5, "rms_fermi_velocity_1e5_m_per_s": 2.33, "resistivity_times_mean_free_path_1e-16_ohm_m2": 55.3, "lowest_plasma_frequency_eV": 1.12, "highest_plasma_frequency_eV": 1.86, "resistivity_times_mean_free_path_along_best_axis_1e-16_ohm_m2": 40.2, "resistivity_times_mean_free_path_along_worst_axis_1e-16_ohm_m2": 87.8}, "ground_state": {"method": "r²SCAN", "program": "dft", "energy_above_hull_meV_per_atom": 4, "magnetic_order": "antiferromagnetic"}, "notes_on_the_results": {"notes": ["The plasma frequency is 1.86 eV at 3° from [11−1], 1.43 at 13° from [1−10] and 1.12 at 21° from [111], with a root mean square of 1.50. On their own k-mesh, these sums have 0.34 states per eV and atom at the Fermi level.", "The resistivity times λ is 40.2 × 10⁻¹⁶ Ω m² at 5° from [11−1], 55.7 at 8° from [1−10] and 87.8 at 28° from [111], with a harmonic mean of 55.3.", "The remaining notes are on the crystal's structure and ground state.", "The crystal's relaxation began in space group C2/m with 7 atoms in the primitive cell, and didn't keep that symmetry."]}, "run_times": {"this_property": ["r²SCAN single point with band energies, 6 runs (14 atoms, 384 k-points, spin-polarised): from 71 s (bands at 152 k-points) to 2.1 min (bands at 394 k-points) on 16 vCPUs (AMD EPYC), summing to 9.8 min.", "BoltzTraP2, band interpolation and Boltzmann transport, 3 runs (14 atoms, 12 bands): from 4 s (152 irreducible k-points) to 7 s (1,090 irreducible k-points) on 4 vCPUs (AMD EPYC), summing to 15 s.", "Together these used 2.6 vCPU-hours."]}}